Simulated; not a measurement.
{"formula": "Co2Ni3Pt3", "space_group": "Pmmm", "property": "magnetic moments under pressure", "method": {"name": "r²SCAN, from cells of slightly less and more volume with the shape and atoms relaxed, at 0 K", "program": "dft", "known_error": "In our tests of r²SCAN on three strongly magnetic metals, the net moment's fall with pressure was within 12% of the measured one in two of them, but three times too small in YFe₂, and in 29 crystals whose d ln m/d ln V was 1 or more, another meta-GGA found no magnetic order in half, and typically differed by a factor of two in the rest."}, "notes": ["The values leave out spin–orbit coupling.", "The remaining notes are on the crystal's structure and ground state.", "r²SCAN puts the magnetic metals Cr, Fe and Co too low in energy beside many of their compounds, so one that has been made can seem unstable, most of all where that element is among its competing phases.", "r²SCAN can give a metal moments that are too large, or that the real one lacks, and can choose the wrong order."], "caution": "Some of these results are doubtful; see the notes after them.", "values": {"log_moment_slope_with_log_volume": null, "hydrostatic_bulk_modulus_GPa": null}, "structure": {"cell": {"a": 3.62, "b": 3.742, "c": 7.49}, "sites": [["Co", "2q", 0, 0, 0.2408], ["Ni", "1b", 0.5, 0, 0], ["Ni", "1e", 0, 0.5, 0], ["Ni", "1g", 0, 0.5, 0.5], ["Pt", "1d", 0.5, 0, 0.5], ["Pt", "2t", 0.5, 0.5, 0.2399]], "relaxed_in": "r²SCAN", "starting_structure": "a calculated one from the Alexandria database"}, "ground_state": {"method": "r²SCAN", "program": "dft", "energy_above_hull_meV_per_atom": 16, "magnetic_order": "ferromagnetic"}, "notes_on_the_results": {"notes": ["Under pressure the cell has a strain that costs next to nothing, so no slope is given.", "Its elastic constants didn't settle whether the structure is mechanically stable, and these results are for it with its symmetry kept.", "The remaining notes are on the crystal's structure and ground state.", "Another structure of this formula, one from Alexandria in space group Immm, lies 5 meV per atom below the crystal."]}, "run_times": {"this_property": ["r²SCAN relaxation in a fixed cell, 4 runs (8 atoms, 900 k-points, spin-polarised): from 27 s to 50 s (both of those: 3 steps) on 16 vCPUs, summing to 2.5 min."]}}